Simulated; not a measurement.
{"formula": "BaSO4", "space_group": "Cmcm", "property": "relaxed structure and formation energy", "method": {"name": "r²SCAN", "program": "dft", "known_error": "On oxides and halides in our tests, it missed measured formation enthalpies by 0.07 eV per atom and volumes by 1% on average. Its competing phases and elements may have used any of our builds. Put on one zero, their energies agreed within 0.13 meV per atom in nine of ten, but about one magnetic run in fifty ended in another state."}, "notes": ["A learned potential took the relaxation's first steps, and DFT finished it. No distortion of lower symmetry was looked for, except any that an order of spins or orbitals brings, so the crystal may be unstable against one.", "The hull is built from a list of measured and predicted phases of these elements, in the same method. Most of those were relaxed by a learned potential and then loosely by DFT, which in a few left the potential's cell as it was.", "A label such as O1 counts that element's sites, in the structure's order.", "The formation energy is relative to bcc Ba, orthorhombic S₈ and O₂ molecules.", "The gap in r²SCAN is typically 20 to 30% too narrow, by our tests."], "values": {"formation_energy_eV_per_atom": -2.406, "energy_above_hull_meV_per_atom": 46, "cohesive_energy_eV_per_atom": 5.13, "band_gap_eV": 6.34, "gap_is_direct": false, "least_direct_gap_eV": 6.44, "density_g_per_cm3": 3.8, "volume_Å3_per_atom": 17.0, "magnetic_order": "none", "dimensions_of_bonding": 3, "is_polar": false, "nearest_neighbours_Å": {"S–O": 1.48, "Ba–O": 2.71}, "neighbours": {"Ba": "8 O (2 at 2.71, 2 at 2.75 and 4 at 2.83 Å)", "S": "4 O at 1.48 Å", "O1": "1 S at 1.48 Å and 2 Ba at 2.71 and 2.83 Å", "O2": "1 S at 1.48 Å and 2 Ba at 2.75 and 2.83 Å"}, "lowest_mixture_of_other_formulas": [{"formula": "Ba16(SO3)5(SO4)11", "space_group": "P1", "share_of_atoms": 0.948, "formation_energy_eV_per_atom": -2.42, "structure_is_from": "the Materials Project"}, {"formula": "O2", "space_group": "C2/m", "share_of_atoms": 0.052, "formation_energy_eV_per_atom": -0.028, "structure_is_from": "the Materials Project"}], "energy_above_that_mixture_meV_per_atom": -111}, "measured": ["Measured on BaSO4 (Pnma): cohesive energy 2929 kJ/mol (298 K, enthalpy of atomisation at 298.15 K).", "Measured on BaSO4 (Pnma): cohesive energy 2929 kJ/mol (298.15 K, enthalpy of atomisation at 298 K).", "Measured on BaSO4 (Pnma): cohesive energy 2929 kJ/mol (298 K, standard enthalpy of atomisation).", "Measured on BaSO4 (baryte, Pnma): density 4.48 g/cm³ (293 K).", "Measured on BaSO4 (rhombic, Pnma): density 4.5 g/cm³.", "Measured on BaSO4 (Pnma): formation enthalpy -1473.2 kJ/mol (298 K).", "Measured on BaSO4 (barite, Pnma): formation enthalpy -1473 kJ/mol (298 K).", "Measured on BaSO4 (Pnma): formation enthalpy -1465 kJ/mol (298.15 K).", "Measured on BaSO4 (Pnma): volume 14.45 Å³/atom (diffraction).", "Measured on BaSO4 (Pnma): volume 14.44 Å³/atom (293 K, diffraction).", "Measured on BaSO4 (Pnma): volume 14.44 Å³/atom (diffraction)."], "structure": {"cell": {"a": 7.614, "b": 6.875, "c": 7.793}, "sites": [["Ba", "4c", 0, 0.1728, 0.25], ["S", "4c", 0, 0.6721, 0.25], ["O", "8f", 0, 0.2002, 0.5966], ["O", "8g", 0.1574, 0.5453, 0.25]], "relaxed_in": "r²SCAN", "before_relaxation": {"source": "a calculated one from the Alexandria database", "space_group": "Cmcm", "cell": {"a": 7.711, "b": 6.96, "c": 7.878}, "sites": [["Ba", "4c", 0, 0.1751, 0.25], ["S", "4c", 0, 0.6749, 0.25], ["O", "8f", 0, 0.1979, 0.5972], ["O", "8g", 0.1566, 0.5487, 0.25]]}}, "notes_on_the_results": {"notes": ["Through its 8 O, Ba shares edges with 2 Ba and 2 S, and corners with 4 Ba and 4 S. Through its 4 O, S shares edges with 2 Ba, and corners with 4 Ba.", "The crystal lies 46 meV per atom above another structure of this formula, a measured one (COD 8107510) in space group Pnma. That structure has a formation energy of −2.453 eV per atom and 14.5 Å³ per atom, and is listed with 24 atoms in its primitive cell. On its own mesh of k-points, that structure's gap is 7.0 eV in r²SCAN.", "The relaxed crystal is itself among the listed phases, one built by analogy with a form of CaSO₄.", "No moments survive from a start with parallel spins.", "The band gap is indirect, from the zone-boundary point k = (1, 0, 0) to Γ. The least direct gap lies at Γ. Here k is in the reciprocal axes of the conventional cell."]}, "run_times": {"relaxation_and_ground_state": ["The learned potential PET-MAD, first guess at the structure, which DFT may not use (12 atoms): 11 s on 4 vCPUs (AMD EPYC).", "r²SCAN single point, 2 runs (12 atoms): 24 s (63 k-points, spin-polarised) and 24 s (192 k-points) on 4 vCPUs (Intel Xeon).", "r²SCAN relaxation (12 atoms, 63 k-points, 6 steps): 21 s on 4 vCPUs (Intel Xeon).", "r²SCAN single point with band energies, 2 runs (12 atoms, 63 k-points): 15 s (bands at 11 k-points) and 23 s (bands at 56 k-points) on 4 vCPUs (Intel Xeon).", "Together these used 7.9 vCPU-minutes."]}}